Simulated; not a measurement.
{"formula": "Mn2CrO4", "space_group": "C2/c", "property": "relaxed structure and formation energy", "method": {"name": "r²SCAN+U (U = 1.7 eV on Mn and 1 eV on Cr)", "program": "dft", "known_error": "On oxides and halides with a U in our tests, it missed measured formation enthalpies by 0.03 eV per atom and volumes by 1% on average. Its competing phases and elements may have used one too. Put on one zero, their energies agreed within 0.13 meV per atom in nine of ten, but about one magnetic run in fifty ended in another state."}, "notes": ["A learned potential took the relaxation's first steps, and DFT finished it. No distortion of lower symmetry was looked for, except any that an order of spins or orbitals brings, so the crystal may be unstable against one.", "The hull is built from a list of measured and predicted phases of these elements, in the same method. Most of those were relaxed by a learned potential and then loosely by DFT, which in a few left the potential's cell as it was.", "The energies of the metals with a U, and of O₂, F₂ and Cl₂, each have a shift that is fitted to measured formation enthalpies.", "A label such as Mn1 counts that element's sites, in the structure's order.", "The formation energy is relative to Mn's fitted energy, Cr's fitted energy and O₂'s fitted energy.", "The relaxed crystal is itself among the listed phases, one from the Materials Project.", "In our tests on oxides, the gap in r²SCAN with a U missed measured ones by 0.5 eV on average, and was about as often too wide as too narrow.", "r²SCAN+U can choose the wrong magnetic order, or give one to a crystal that really has none."], "caution": "Some of these results are doubtful; see the notes after them.", "structure": {"cell": {"a": 8.242, "b": 8.425, "c": 5.975, "beta": 132.25}, "sites": [["Mn", "4c", 0.25, 0.25, 0], ["Mn", "4e", 0, 0.3809, 0.25], ["Cr", "4a", 0, 0, 0], ["O", "8f", 0.0181, 0.2354, -0.001], ["O", "8f", 0.2201, 0.0154, 0.954]], "relaxed_in": "r²SCAN+U (U = 1.7 eV on Mn and 1 eV on Cr)", "before_relaxation": {"source": "a calculated one from the Materials Project", "space_group": "C2/c", "cell": {"a": 8.291, "b": 8.415, "c": 6.004, "beta": 132.8}, "sites": [["Mn", "4c", 0.25, 0.25, 0], ["Mn", "4e", 0, 0.3795, 0.25], ["Cr", "4a", 0, 0, 0], ["O", "8f", 0.0203, 0.2355, 0.0025], ["O", "8f", 0.2205, 0.0143, 0.9558]]}}, "values": {"formation_energy_eV_per_atom": -2.192, "energy_above_hull_meV_per_atom": 7, "band_gap_eV": 1.29, "gap_is_direct": false, "least_direct_gap_eV": 1.34, "density_g_per_cm3": 4.88, "volume_Å3_per_atom": 10.97, "magnetic_order": "antiferromagnetic", "kind_of_order_is_decided_in_this_method": true, "net_moment_μB_per_formula_unit": 0.0, "dimensions_of_bonding": 3, "is_polar": false, "nearest_neighbours_Å": {"Mn–O": 1.91, "Cr–O": 1.99}, "neighbours": {"Mn1": "6 O (2 at 1.91, 2 at 1.99 and 2 at 2.22 Å) [MnO₆ octahedron, uneven bonds, angles 81 to 99°]", "Mn2": "4 O (2 at 2.02 and 2 at 2.06 Å) [MnO₄ tetrahedron, angles 105 to 113°]", "Cr": "6 O (2 at 1.99 and 4 at 2.01 Å) [CrO₆ octahedron, angles 82 to 98°]", "O1": "3 Mn (1 at 1.91, 1 at 2.02 and 1 at 2.22 Å) and 1 Cr at 1.99 Å", "O2": "2 Mn at 1.99 and 2.06 Å and 2 Cr at 2.01 Å"}, "shortest_distances_of_other_pairs_Å": {"Mn–Cr": 2.95, "Cr–Cr": 2.99, "Mn–Mn": 3.06}, "lowest_mixture_of_other_formulas": [{"formula": "Mn3O4", "space_group": "I4_1/amd", "share_of_atoms": 0.5, "formation_energy_eV_per_atom": -2.061}, {"formula": "MnCr2O4", "space_group": "Fd-3m", "share_of_atoms": 0.5, "formation_energy_eV_per_atom": -2.337, "structure_is_from": "the Materials Project"}], "energy_above_that_mixture_meV_per_atom": 7}, "measured": ["Measured on CrMn2O4 (spinel): saturation moment per atom 0.154 μB."], "notes_on_the_results": {"notes": ["Through its 6 O, Mn1 shares edges with 2 Mn and 4 Cr, and corners with 6 Mn (Mn–O–Mn 117 to 122°). Through its 4 O, Mn2 shares corners with 6 Mn (Mn–O–Mn 117 to 122°) and 6 Cr. Through its 6 O, Cr shares edges with 4 Mn and 2 Cr, and corners with 6 Mn.", "Another structure of this formula, one from the Materials Project in space group P-1, lies 5 meV per atom above the crystal, which counts as a tie, and has nearly the same volume.", "Occupations of the d shells' natural orbitals, out of 1 for each spin, with U = 1 eV on Cr and 1.7 eV on Mn: Mn1, majority 1.00 × 2, 0.99, 0.98, 0.48 and minority 0.24, 0.15, 0.08 × 2, 0.05; Mn2, majority 1.00, 0.99 × 2, 0.98 × 2 and minority 0.08, 0.07 × 2, 0.04, 0.03; Cr, majority 0.98 × 3, 0.31, 0.30 and minority 0.25, 0.23, 0.10, 0.09, 0.08.", "The electrons with a U may settle in several states, and this is the lowest that a search found in this cell.", "The band gap is indirect, from a point near k = (0.47, 0, −0.18) to the zone-boundary point k = (1, 0, −0.5). The least direct gap lies at the zone-boundary point k = (1, 0, −0.5). Here k is in the reciprocal axes of the conventional cell."]}, "run_times": {"relaxation_and_ground_state": ["r²SCAN+U single point, 13 runs (14 atoms, spin-polarised): from 10 s (60 k-points) to 44 s (245 k-points) on 4 vCPUs, summing to 5.2 min.", "r²SCAN+U single point, 18 runs (spin-polarised): from 8 s (14 atoms, 5×5×5 k-mesh, light settings) to 30 s (14 atoms, 252 k-points) on 16 vCPUs (AMD EPYC), summing to 4.9 min.", "r²SCAN+U search for the lowest filling of the orbitals, 2 runs (14 atoms, 16 k-points, spin-polarised, light settings): 21 to 76 s each on 4 vCPUs (Intel Xeon).", "r²SCAN+U relaxation (14 atoms, 5×5×5 k-mesh, spin-polarised, 7 steps): 47 s on 4 vCPUs (Intel Xeon 6975P-C).", "r²SCAN+U relaxation (14 atoms, 60 k-points, spin-polarised, 7 steps): 5 s on one H100 GPU.", "r²SCAN+U relaxation, 2 runs (spin-polarised, 7 steps): 14 s (14 atoms, 60 k-points) and 37 s (28 atoms, 32 k-points) on 16 vCPUs (AMD EPYC).", "r²SCAN+U single point with band energies, 4 runs (14 atoms, 252 k-points, spin-polarised): from 22 s (bands at 45 k-points) to 44 s (bands at 230 k-points) on 16 vCPUs, summing to 2.2 min.", "Together these used 2.6 vCPU-hours and 5 s of an H100."]}}